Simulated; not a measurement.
{"formula": "BaMg2Au2Ga2", "space_group": "R-3m", "property": "plasma frequency and Fermi velocity", "method": {"name": "r²SCAN", "program": "The DFT code and BoltzTraP2 26.3.1", "known_error": "In our tests on 28 metals, its plasma frequencies missed the measured ones by 13% in the median and were mostly too high, most of all in the magnets Fe and FeSn, at 1.7 and 2.6 times the measured."}, "notes": ["BoltzTraP2 interpolated the bands from 144 irreducible k-points. The sums over the Fermi surface are at 300 K, without spin–orbit coupling. The plasma frequency is Drude's, unscreened. All electrons are taken to have one mean free path λ, which isn't calculated. Correlations that make electrons heavier are left out."], "structure": {"cell": {"a": 4.491, "c": 27.927}, "sites": [["Ba", "3a", 0, 0, 0], ["Mg", "6c", 0, 0, 0.1357], ["Au", "6c", 0, 0, 0.2362], ["Ga", "6c", 0, 0, 0.4196]], "relaxed_in": "r²SCAN", "starting_structure": "a calculated one from the Alexandria database"}, "values": {"plasma_frequency_eV": 4.69, "rms_fermi_velocity_1e5_m_per_s": 5.8, "resistivity_times_mean_free_path_1e-16_ohm_m2": 14.9, "lowest_plasma_frequency_eV": 2.31, "highest_plasma_frequency_eV": 5.51, "resistivity_times_mean_free_path_along_best_axis_1e-16_ohm_m2": 11.3, "resistivity_times_mean_free_path_along_worst_axis_1e-16_ohm_m2": 40.3}, "ground_state": {"method": "r²SCAN", "program": "dft", "energy_above_hull_meV_per_atom": 29, "magnetic_order": "none"}, "notes_on_the_results": {"notes": ["The plasma frequency is 5.51 eV in the ab plane and 2.31 along c, with a root mean square of 4.69. On their own k-mesh, these sums have 0.58 states per eV and atom at the Fermi level.", "The resistivity times λ is 11.3 × 10⁻¹⁶ Ω m² in the ab plane and 40.3 along c, with a harmonic mean of 14.9."]}, "run_times": {"this_property": ["r²SCAN single point with band energies, 2 runs (7 atoms, 338 k-points): 13 s (bands at 60 k-points) and 18 s (bands at 144 k-points) on 4 vCPUs (AMD EPYC).", "r²SCAN single point with band energies (7 atoms, 338 k-points, bands at 320 k-points): 13 s on 16 vCPUs (AMD EPYC).", "BoltzTraP2, band interpolation and Boltzmann transport, 2 runs (7 atoms, 6 bands): 7 s (60 irreducible k-points) and 9 s (144 irreducible k-points) on 4 vCPUs (Intel Xeon).", "Together these used 6.6 vCPU-minutes."]}}